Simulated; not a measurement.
{"formula": "FrV2Cl8", "space_group": "C2/m", "property": "electric field gradients and quadrupole couplings", "method": {"name": "r²SCAN+U+rVV10 (U = 1 eV on V)", "program": "dft", "known_error": "In our tests on 74 crystals, none a known magnet or with a U, 83 quadrupole couplings lay typically 10% from the measured ones, but small ones can be far off, and in four salts with nearly degenerate d orbitals Fe's Mössbauer splittings were mostly 1.6 to 3 times too large."}, "notes": ["The gradients are for atoms at rest. Vzz is the tensor's principal value of largest size. A coupling is the size of eQVzz/h, for the isotope's tabulated quadrupole moment Q (Stone, IAEA, INDC(NDS)-0833, 2021). A site's number counts its element's sites in the structure's order.", "We haven't compared a gradient at Fr with measurement, so the known error doesn't cover it.", "The gradients are those of the magnetic state, whose order, uneven filling of the orbitals or slight distortion can give a site a gradient or an asymmetry that the structure's symmetry forbids. Where it makes a site's atoms differ, the largest is given. An NQR line leaves out the hyperfine field of that order, which would split it.", "The values leave out spin–orbit coupling.", "The remaining notes are on the crystal's structure and ground state.", "Nearly all the compounds of Fr from which the hull is built are copies of like elements' compounds, so a missing competing phase is likelier than usual.", "r²SCAN+U+rVV10 can choose the wrong magnetic order, or give one to a crystal that really has none."], "caution": "Some of these results are doubtful; see the notes after them.", "structure": {"cell": {"a": 12.101, "b": 6.898, "c": 9.295, "beta": 116.06}, "sites": [["Fr", "2a", 0, 0, 0], ["V", "4i", 0.2289, 0, 0.6891], ["Cl", "4i", 0.1511, 0, 0.4278], ["Cl", "4i", 0.4292, 0, 0.7897], ["Cl", "8j", 0.1729, 0.2523, 0.7819]], "relaxed_in": "r²SCAN+U+rVV10 (U = 1 eV on V)", "starting_structure": "a guess, made by putting other elements into another crystal's structure, with its cell estimated from like compounds, by learned potentials and a fit to DFT's volumes"}, "values": {"sites": {"Fr": {"Vzz_1e21_V_per_m2": 3.19, "asymmetry": 0.95}, "V": {"Vzz_1e21_V_per_m2": 3.74, "asymmetry": 0.13, "isotope": "51V", "quadrupole_coupling_size_MHz": 4.7, "highest_NQR_line_MHz": 1.01}, "Cl1": {"Vzz_1e21_V_per_m2": 8.88, "asymmetry": 0.33, "Vzz_axis": "towards a neighbouring V", "isotope": "35Cl", "quadrupole_coupling_size_MHz": 17.5, "highest_NQR_line_MHz": 8.92}, "Cl2": {"Vzz_1e21_V_per_m2": 8.32, "asymmetry": 0.35, "Vzz_axis": "towards a neighbouring V", "isotope": "35Cl", "quadrupole_coupling_size_MHz": 16.4, "highest_NQR_line_MHz": 8.38}, "Cl3": {"Vzz_1e21_V_per_m2": 8.28, "asymmetry": 0.46, "Vzz_axis": "towards a neighbouring V", "isotope": "35Cl", "quadrupole_coupling_size_MHz": 16.4, "highest_NQR_line_MHz": 8.47}}}, "ground_state": {"method": "r²SCAN+U+rVV10", "program": "dft", "energy_above_hull_meV_per_atom": 87, "magnetic_order": "ferromagnetic"}, "notes_on_the_results": {"notes": ["By Löwdin's projections, Cl1's p orbital along the axis of Vzz holds 1.69 electrons, and the two across it 1.88 each on average; Cl2's p orbital along the axis of Vzz holds 1.68 electrons, and the two across it 1.87 each on average; Cl3's p orbital along the axis of Vzz holds 1.68 electrons, and the two across it 1.87 each on average. These counts move charge from anions to cations, so they compare only between sites with like neighbours, and to about 0.03 electron. In our tests an imbalance of under 0.2 electron followed the gradient poorly.", "At Fr and V, a coarser mesh of k-points may change the gradient by up to a quarter, or by 0.04 × 10²¹ V/m² where it is small.", "Where the asymmetry is near 1, Vzz's sign and axis say little.", "The remaining notes are on the crystal's structure and ground state.", "The crystal's relaxation moved far from the starting structure.", "The electrons with a U may settle in several states, and this is the lowest that a search found in this cell.", "The ground state's Fermi level lies about 0.1 eV below a gap of about 1.5 eV, with 1 hole between them for every 11 atoms.", "The crystal comes out as a metal with its U, which suits insulators: a U favours moments, and an order of charges or orbitals that would open a gap can be missed."]}, "run_times": {"this_property": ["r²SCAN+U+rVV10 single point with electric field gradients, 2 runs (11 atoms, spin-polarised): 64 s (245 k-points) and 2.3 min (567 k-points) on 16 vCPUs (Intel Xeon).", "r²SCAN+U+rVV10 single point (11 atoms, 384 k-points, spin-polarised): 1.8 min on 16 vCPUs (Intel Xeon).", "Together these used 83 vCPU-minutes."]}}